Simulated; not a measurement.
{"formula": "MgMn3Fe3P4", "space_group": "P-6m2", "property": "magnetic ground state among collinear orders", "method": {"name": "r²SCAN", "program": "dft", "known_error": "On metals of V to Ni other than oxides and halides in our tests, it told rightly whether a magnet has a net moment or is an antiferromagnet in 82 of 96, made strong magnets' net moments 14% too large on average, and gave moments to 13 of 22 that have no magnetic order. Its competing phases and elements may have used any of our builds. Put on one zero, their energies agreed within 0.13 meV per atom in nine of ten, but about one magnetic run in fifty ended in another state."}, "notes": ["The moments are spins alone, and a site's is that within a sphere whose radius is about 0.4 of its atom's shortest bond.", "A label such as P1 counts that element's sites, in the structure's order.", "The polarisation is averaged over about 0.1 eV.", "Moments that are too large can reverse the polarisation's sign, as they do in iron.", "r²SCAN puts the magnetic metals Cr, Fe and Co too low in energy beside many of their compounds, so one that has been made can seem unstable, most of all where that element is among its competing phases.", "In our tests r²SCAN made most magnetic metals' net moments too large, a few by over half. A weak moment can be several times too large, and even a large one may not be real."], "caution": "Some of these results are doubtful; see the notes after them.", "values": {"magnetic_order": "ferromagnetic", "kind_of_order_is_decided_in_this_method": true, "net_moment_μB_per_formula_unit": 11.01, "magnetisation_T": 0.95, "site_moments_μB": {"Mn": 2.83, "Fe": 1.02, "P1": -0.08, "P2": -0.14}, "spin_polarisation_at_fermi_level_percent": 90, "list_of_orders": [{"order": "parallel spins", "energy_meV_per_magnetic_atom": 0}, {"order": "spins opposed in 1/3 of the Fe–Mn pairs at 2.68 Å, none of the Mn–Mn pairs at 2.70 Å and 2/3 of the Fe–Fe pairs at 2.74 Å (1.3 μB on Fe)", "energy_meV_per_magnetic_atom": 15.6}, {"order": "spins opposed in none of the Fe–Mn pairs at 2.68 Å, 2/3 of the Mn–Mn pairs at 2.70 Å and none of the Fe–Fe pairs at 2.74 Å (1.8 μB on Fe)", "energy_meV_per_magnetic_atom": 27}, {"order": "Fe opposed to Mn (spins opposed in all of the Fe–Mn pairs at 2.68 Å, none of the Mn–Mn pairs at 2.70 Å and none of the Fe–Fe pairs at 2.74 Å) (1.4 μB on Fe)", "energy_meV_per_magnetic_atom": 67}]}, "structure": {"cell": {"a": 6.875, "c": 3.283}, "sites": [["Mg", "1a", 0, 0, 0], ["Mn", "3j", 0.5358, 0.4642, 0], ["Fe", "3k", 0.2005, 0.7995, 0.5], ["P", "1c", "1/3", "2/3", 0], ["P", "3k", 0.8242, 0.1758, 0.5]], "relaxed_in": "r²SCAN", "starting_structure": "a calculated one from the Open Quantum Materials Database"}, "ground_state": {"method": "r²SCAN", "program": "dft", "energy_above_hull_meV_per_atom": 65}, "notes_on_the_results": {"notes": ["By their coarse meshes of k-points, the list's energies can be several meV off.", "This is the lowest state found from 15 collinear starts. The list's distances and energies, per Mn or Fe atom, are from rougher runs with fewer k-points, on the structure relaxed from parallel spins. With the two compared states relaxed and with the full k-points, the best other state lies 8.0 meV per Mn or Fe atom higher. The list leaves out further states, from +41 up."]}}